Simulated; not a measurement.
{"title": "Si₂H₆(g) → Si₂H₅* + H*, at the two atoms of one dimer (bare Si and bare Si) on Si₀.₅Ge₀.₅(001)-2×1, strained to the lattice of Si (−2.0%)", "sort": "dissociative adsorption", "process": "epitaxy on Si₀.₅Ge₀.₅ from the vapour, or its doping, pretreatment or contamination", "equation": "Si₂H₆(g) → Si₂H₅* + H*", "surface": "Si₀.₅Ge₀.₅(001)-2×1, strained to the lattice of Si (−2.0%): rows of dimers, eight to a cell. It is clean. The site is the two atoms of one dimer (Si and Si), which are bare. In the equation, * marks a group on the surface.", "molecules": ["disilane"], "series": [{"series": "dissociative adsorption, as the crystal changes (reaction: Si₂H₆(g) → Si₂H₅* + H*; face: (001)-2×1; cover of the other sites: none; strain: that of growth on Si; at the two atoms of one dimer (bare Si and bare Si))", "what_changes": "the crystal", "here": "Si₀.₅Ge₀.₅"}, {"series": "dissociative adsorption, as the reaction changes (crystal: Si₀.₅Ge₀.₅; face: (001)-2×1; cover of the other sites: none; strain: that of growth on Si; at the two atoms of one dimer (bare Si and bare Si))", "what_changes": "the reaction", "here": "Si₂H₆(g) → Si₂H₅* + H*"}, {"series": "dissociative adsorption, as the site's atoms change (reaction: Si₂H₆(g) → Si₂H₅* + H*; crystal: Si₀.₅Ge₀.₅; face: (001)-2×1; cover of the other sites: none; site: the two atoms of one dimer; strain: that of growth on Si)", "what_changes": "the site's atoms", "here": "at the two atoms of one dimer (bare Si and bare Si)"}, {"series": "dissociative adsorption, as the strain changes (reaction: Si₂H₆(g) → Si₂H₅* + H*; crystal: Si₀.₅Ge₀.₅; face: (001)-2×1; cover of the other sites: none; at the two atoms of one dimer (bare Si and bare Si))", "what_changes": "the strain", "here": "that of growth on Si"}], "method": {"slab": "The slab has 7 atomic layers, and was built, before its strain, at the weighted mean of the r²SCAN+rVV10 lattice constants of Si and Ge. Its atoms are in one fixed random arrangement, apart from the site's, and other arrangements would give other values. Its lowest two layers are held, as is the underside's ending of H. The top's reconstruction and cover were chosen, and weren't tested against others. For this record DFT relaxed all but the 64 held atoms of the slab's 144 (Ge₅₅Si₅₇H₃₂), in a periodic cell of 15.37 by 15.37 Å at 90° (2.36 nm²) that is 27.5 Å high.", "dft": "Plane-wave PAW DFT in our DFT code, with a cutoff of 510 eV (around which the plane waves fade out), the single k-point (0.25, 0.25), Gaussian smearing of 0.02 eV and a dipole correction. Each gas is one molecule in a box, at the same cutoff. Structures were converged on r²SCAN+rVV10's own forces, to 0.03 eV/Å unless a doubt says otherwise, by our optimiser, in which a learned potential only chooses the next point. Each energy is then a single point with a search for lower electronic states, magnetic ones included. The values in HSE06-D3(BJ), rev-vdW-DF2 and RPBE are such single points on r²SCAN+rVV10's structures, and not those methods' own minima or saddles. RPBE has no dispersion term, so can put a state that dispersion binds, as it does a large adsorbed molecule, far too high.", "search": "Paths were searched with the potential PET-MAD (PET-MAD-S 1.6, learned from r²SCAN without spin), with D3(BJ) added. From 2 choices of reacting atoms it relaxed 221 poses with the bonds half made, tried to climb from 35 of them to saddles, and drove the bonds from 20 other starts, and found 13 paths, repeats included. Some of those tries were on this slab with its other bare atoms of group IV capped by H, since the potential can let them catch the fragments. A saddle from there was only a first guess on the bare slab. 3 of the lowest paths were then tried in DFT. The record gives one that runs downhill from the gas if there is one, and otherwise the lowest, preferring those without side reactions. Each saddle has a negative curvature in DFT, and was followed down on both sides. A lower path, or another reaction altogether, may exist. Any barrier between the gas and the path's start wasn't searched for in DFT.", "zero_point_terms": "They are harmonic, from the vibrations of 14 atoms at and around the reacting bonds, with all the others held. Each is for r²SCAN+rVV10's own states, and needn't suit a method whose value is between others. ", "warnings": "The optimiser's points go through the program's interface for dynamics, which can warn of a trajectory's energy whenever the search jumps to an unrelated structure. A real change of electronic state at a given structure shows against its single point, and is then listed as a doubt."}, "known_errors": ["This sort of step missed our check against measurements. Against 3 measured activation energies of hydrides' and HCl's sticking on Si(001) and Ge(001), with zero-point terms added and the lowest of our mechanisms for each, r²SCAN+rVV10 was off by 0.33 eV on average (98% of their mean size), and too low in each. On the same structures the error was 0.26 eV (77%) in HSE06-D3(BJ), 0.21 eV (62%) in rev-vdW-DF2, 0.19 eV (57%) in RPBE. An apparent activation energy of sticking is only a rough measure of the saddle's energy from the gas.", "In 94 random steps of this kind, a second search with two to four times the tries found a path more than 0.1 eV lower, or one with no barrier, in 6, where barriers averaged 1.0 eV. Six slower ones hadn't ended, and neither search can find a mechanism that wasn't among its routes.", "On our structures, mostly of non-metals, VASP's single points repeated 133 of r²SCAN+rVV10's barriers to 0.008 eV on average (1% of their mean size), and 159 reaction energies to 0.012 eV (1%). A finer k-mesh moved such values by under 0.01 eV on average (under 1%), and by 0.17 eV at most.", "Energies are electronic ones, extrapolated to no smearing, with no zero-point, thermal or entropy terms and no spin–orbit coupling. They hold for this slab and coverage, and the slab's size wasn't varied for this case."], "reacting_bonds": {"site_and_mechanism": "Si₂H₅ goes to a surface Si atom and H to the other", "bonds_to_form": ["Si146–Si11", "H147–Si12"], "bonds_to_break": ["Si146–H147"]}, "outcome": "One saddle was found on the path.", "values": [{"quantity": "barrier", "definition": "The energy of the saddle less that of the path's start.", "eV": {"r²SCAN+rVV10": 0.15, "HSE06-D3(BJ)": 0.19, "rev-vdW-DF2": 0.23, "RPBE": 0.29}, "agreement": "The slab's 3 methods with dispersion span 0.08 eV, or 53% of r²SCAN+rVV10's value.", "zero_point_term_to_add_eV": {"r²SCAN+rVV10": -0.03}}, {"quantity": "saddle's energy from the gas", "definition": "The energy of the saddle less that of the reactants apart. It's negative where the saddle lies below the gas's level.", "eV": {"r²SCAN+rVV10": -0.46, "HSE06-D3(BJ)": -0.58, "rev-vdW-DF2": -0.29, "RPBE": 0.39}, "agreement": "The slab's 3 methods with dispersion agree on the sign, and span 0.29 eV, or 63% of r²SCAN+rVV10's value. RPBE, without dispersion, has the opposite sign to r²SCAN+rVV10.", "zero_point_term_to_add_eV": {"r²SCAN+rVV10": 0.0}}, {"quantity": "reverse barrier", "definition": "The energy of the saddle less that of the path's end.", "eV": {"r²SCAN+rVV10": 2.09, "HSE06-D3(BJ)": 2.11, "rev-vdW-DF2": 1.95, "RPBE": 1.89}, "agreement": "The slab's 3 methods with dispersion span 0.16 eV, or 8% of r²SCAN+rVV10's value.", "zero_point_term_to_add_eV": {"r²SCAN+rVV10": -0.04}}, {"quantity": "largest rise", "definition": "Each method's own largest rise from one state to a later one, between the reactants and the products, among the states that it calculated. In r²SCAN+rVV10 it's from the path's start to the saddle.", "eV": {"r²SCAN+rVV10": 0.15, "HSE06-D3(BJ)": 0.19, "rev-vdW-DF2": 0.23, "RPBE": 0.39}, "agreement": "The slab's 3 methods with dispersion span 0.08 eV, or 53% of r²SCAN+rVV10's value.", "zero_point_term_to_add_eV": {"r²SCAN+rVV10": -0.03}}, {"quantity": "adsorption energy", "definition": "The energy of the path's start less that of the reactants apart. It's negative where the gas binds, before it reacts. Only places near the reacting sites were searched.", "eV": {"r²SCAN+rVV10": -0.6, "HSE06-D3(BJ)": -0.77, "rev-vdW-DF2": -0.51, "RPBE": 0.1}, "agreement": "The slab's 3 methods with dispersion agree on the sign, and span 0.26 eV, or 43% of r²SCAN+rVV10's value. RPBE, without dispersion, has the opposite sign to r²SCAN+rVV10.", "zero_point_term_to_add_eV": {"r²SCAN+rVV10": 0.03}}, {"quantity": "reaction energy", "definition": "The energy of the path's end less that of the reactants apart. It's negative where the step releases energy. The product is the minimum in which this path ends, and may not be the lowest.", "eV": {"r²SCAN+rVV10": -2.55, "HSE06-D3(BJ)": -2.69, "rev-vdW-DF2": -2.23, "RPBE": -1.5}, "agreement": "The slab's 3 methods with dispersion agree on the sign, and span 0.46 eV, or 18% of r²SCAN+rVV10's value. RPBE, without dispersion, has the same sign as r²SCAN+rVV10.", "zero_point_term_to_add_eV": {"r²SCAN+rVV10": 0.04}}], "rate_constants": {"about": "log₁₀ of rates in s⁻¹ over one saddle at one site, by harmonic transition-state theory. Each takes its method's energies, and r²SCAN+rVV10's quantum vibrations of the atoms that the zero-point terms cover, with those under 50 cm⁻¹ raised to that. The spread is that of the methods with dispersion. It isn't the whole error, since tunnelling, other paths, anharmonic motion and the other atoms' entropy are left out. None is given where a barrier is too low for the theory, or from a molecule that the method binds by under 3kT. They haven't been checked against measurements, and aren't rates of growth or etching.", "tables": [{"of": "From the gas over the saddle. It's for a free site and an ideal gas at 1 Torr, and holds while adsorbed molecules mostly desorb again. None is given where they would mostly fill the site.", "rates": [{"celsius": 400, "log10_per_second": {"r²SCAN+rVV10": 4.0, "HSE06-D3(BJ)": null, "rev-vdW-DF2": 2.7, "RPBE": -2.3}}, {"celsius": 600, "log10_per_second": {"r²SCAN+rVV10": 3.3, "HSE06-D3(BJ)": 4.1, "rev-vdW-DF2": 2.4, "RPBE": -1.5}, "spread_in_decades": 1.7}, {"celsius": 800, "log10_per_second": {"r²SCAN+rVV10": 3.0, "HSE06-D3(BJ)": 3.6, "rev-vdW-DF2": 2.2, "RPBE": -1.0}, "spread_in_decades": 1.4}, {"celsius": 1000, "log10_per_second": {"r²SCAN+rVV10": 2.8, "HSE06-D3(BJ)": 3.2, "rev-vdW-DF2": 2.1, "RPBE": -0.6}, "spread_in_decades": 1.1}]}, {"of": "From the path's start over the saddle. The molecule can desorb instead, so this doesn't rank gases by how readily they react.", "rates": [{"celsius": 400, "log10_per_second": {"r²SCAN+rVV10": 10.8, "HSE06-D3(BJ)": 10.4, "rev-vdW-DF2": 10.2, "RPBE": null}, "spread_in_decades": 0.6}, {"celsius": 600, "log10_per_second": {"r²SCAN+rVV10": 11.0, "HSE06-D3(BJ)": 10.7, "rev-vdW-DF2": 10.5, "RPBE": null}, "spread_in_decades": 0.5}, {"celsius": 800, "log10_per_second": {"r²SCAN+rVV10": 11.1, "HSE06-D3(BJ)": 10.9, "rev-vdW-DF2": 10.7, "RPBE": null}, "spread_in_decades": 0.4}, {"celsius": 1000, "log10_per_second": {"r²SCAN+rVV10": 11.2, "HSE06-D3(BJ)": 11.0, "rev-vdW-DF2": 10.9, "RPBE": null}, "spread_in_decades": 0.3}]}, {"of": "Backwards from the path's end over the saddle.", "rates": [{"celsius": 400, "log10_per_second": {"r²SCAN+rVV10": -2.6, "HSE06-D3(BJ)": -2.8, "rev-vdW-DF2": -1.5, "RPBE": -1.1}, "spread_in_decades": 1.3}, {"celsius": 600, "log10_per_second": {"r²SCAN+rVV10": 0.9, "HSE06-D3(BJ)": 0.8, "rev-vdW-DF2": 1.8, "RPBE": 2.1}, "spread_in_decades": 1.0}, {"celsius": 800, "log10_per_second": {"r²SCAN+rVV10": 3.2, "HSE06-D3(BJ)": 3.1, "rev-vdW-DF2": 3.8, "RPBE": 4.1}, "spread_in_decades": 0.7}, {"celsius": 1000, "log10_per_second": {"r²SCAN+rVV10": 4.7, "HSE06-D3(BJ)": 4.6, "rev-vdW-DF2": 5.3, "RPBE": 5.5}, "spread_in_decades": 0.7}]}]}, "notes": ["Where two minima follow each other on the path, the saddle between them wasn't located. They can differ in conformation or in bonding.", "Some of this surface's bare mixed dimers have Si up, as a row's tilts were started alternating. ", "HSE06-D3(BJ)'s values are less sure, since the program warned of the surface before the step, the path's start, the saddle and the path's end (dispersion reference change)."], "states": {"about": "All of these are r²SCAN+rVV10's, unless a key names another method. An atom's number is its place in the cell, and a bonded neighbour is any atom within about 1.3 times the sum of the covalent radii, which at a saddle can be a mere contact. Energies count from the surface before the step, with any arriving gas far away. An imaginary wavenumber is from DFT's curvature along a direction that the optimiser's model gave, so its size is a lower limit. Stiff vibrations are the harmonic ones above 1300 cm⁻¹, of the atoms around the reacting bonds alone. Bader's charges are left out where their basins were doubtful, and on a slab with covalent bonds between like atoms, where their signs can mislead. Löwdin's are on another scale, and are too positive by the electrons that their orbitals miss, as their mean shows. A slab's gap and edges are those of the whole thin slab at its k-points, surface states and underside included, so they aren't the material's own. Those points omit Γ, so they can overstate even the slab's gap, and serve only to compare states. Where a molecule has no bound empty level, its LUMO is a state of its box. The dipole is the whole cell's, and is positive where its positive end is on top.", "in_order": [{"state": "the surface before the step", "is": "a minimum", "bonded_neighbours_Å": {"Si11": "Si12 2.34, Si27 2.38, Ge23 2.42", "Si12": "Si11 2.34, Ge24 2.35, Ge28 2.36"}, "loewdin_charges_e": {"Si11": -0.1, "Si12": 0.27, "mean of all atoms": 0.04}, "gap_eV": {"r²SCAN+rVV10": 0.78, "HSE06-D3(BJ)": 1.16}, "band_edges_from_the_vacuum_eV": {"r²SCAN+rVV10": {"highest_filled": -5.28, "lowest_empty": -4.5}, "HSE06-D3(BJ)": {"highest_filled": -5.42, "lowest_empty": -4.26}}, "dipole_e_Å": -0.24}, {"state": "the arriving gas", "is": "a molecule of Si₂H₆", "lengths_Å": {"Si146–H147": 1.48}, "stiff_vibrations_per_cm": [2209, 2214, 2215, 2216, 2224, 2225], "bonded_neighbours_Å": {"Si146": "H149 1.48, H148 1.48, H147 1.48, Si145 2.34", "H147": "Si146 1.48"}, "loewdin_charges_e": {"Si146": 0.4, "H147": -0.07, "mean of all atoms": 0.05}, "homo_lumo_gap_eV": {"r²SCAN+rVV10": 7.19, "HSE06-D3(BJ)": 7.45}}, {"state": "the path's start", "is": "a minimum", "energy_eV": -0.6, "lengths_Å": {"Si146–Si11": 3.85, "H147–Si12": 3.02, "Si146–H147": 1.48}, "stiff_vibrations_per_cm": [1760, 2195, 2201, 2223, 2230, 2244], "bonded_neighbours_Å": {"Si11": "Si12 2.35, Si27 2.37, Ge23 2.42", "Si12": "Ge24 2.35, Ge28 2.36, Si11 2.35", "Si146": "H147 1.48, H149 1.48, H148 1.49, Si145 2.35", "H147": "Si146 1.48"}, "loewdin_charges_e": {"Si11": -0.16, "Si12": 0.27, "Si146": 0.42, "H147": -0.07, "mean of all atoms": 0.04}, "gap_eV": {"r²SCAN+rVV10": 0.8, "HSE06-D3(BJ)": 1.19}, "dipole_e_Å": 0.14, "other_bonds_since_the_reactants": "Si15–H152 formed"}, {"state": "intermediate 1", "is": "a minimum", "energy_eV": -0.54, "lengths_Å": {"Si146–Si11": 3.36, "H147–Si12": 1.84, "Si146–H147": 1.56}, "other_bonds_since_the_reactants": "Si15–H152 formed"}, {"state": "the saddle", "is": "a saddle", "energy_eV": -0.46, "lengths_Å": {"Si146–Si11": 2.91, "H147–Si12": 1.63, "Si146–H147": 1.68}, "angles_deg": {"H147–Si146–Si11": 79, "Si146–H147–Si12": 118}, "imaginary_wavenumber_per_cm": 142, "stiff_vibrations_per_cm": [1630, 1708, 2133, 2197, 2217, 2231], "bonded_neighbours_Å": {"Si11": "Si27 2.34, Si12 2.39, Si146 2.91, Ge23 2.42", "Si12": "H147 1.63, Ge28 2.37, Ge24 2.39, Si11 2.39, Si146 2.85", "Si146": "H149 1.48, H148 1.50, H147 1.68, Si145 2.33, Si12 2.85, Si11 2.91", "H147": "Si12 1.63, Si146 1.68"}, "loewdin_charges_e": {"Si11": -0.18, "Si12": 0.26, "Si146": 0.47, "H147": -0.05, "mean of all atoms": 0.04}, "gap_eV": {"r²SCAN+rVV10": 0.81, "HSE06-D3(BJ)": 1.19}, "dipole_e_Å": 0.1, "other_bonds_since_the_reactants": "Si15–H152 formed"}, {"state": "the path's end", "is": "a minimum", "energy_eV": -2.55, "lengths_Å": {"Si146–Si11": 2.34, "H147–Si12": 1.49, "Si146–H147": 3.94}, "stiff_vibrations_per_cm": [1778, 2154, 2178, 2200, 2206, 2222], "bonded_neighbours_Å": {"Si11": "Si146 2.34, Si27 2.35, Si12 2.40, Ge23 2.39", "Si12": "H147 1.49, Ge28 2.38, Ge24 2.38, Si11 2.40", "Si146": "H148 1.49, H149 1.49, Si11 2.34, Si145 2.35", "H147": "Si12 1.49"}, "loewdin_charges_e": {"Si11": 0.04, "Si12": 0.2, "Si146": 0.27, "H147": -0.05, "mean of all atoms": 0.04}, "gap_eV": {"r²SCAN+rVV10": 0.78, "HSE06-D3(BJ)": 1.17}, "dipole_e_Å": 0.1, "other_bonds_since_the_reactants": "Si15–H152 formed"}]}, "structures": {"about": "Positions in Å of the reacting groups and the atoms that hold them, with the vacuum along +z. The slab is periodic in its plane, so two bonded atoms may be printed a cell apart. The minima and saddles are r²SCAN+rVV10's.", "the path's start": "Si11 8.31 7.82 15.59; Si12 10.53 7.71 14.84; Si15 8.63 11.52 14.97; Ge23 7.76 5.93 14.18; Ge24 11.48 5.66 14.21; Si27 7.86 9.53 14.01; Ge28 11.46 9.71 14.01; Si145 8.31 11.39 17.90; Si146 9.84 9.73 18.56; H147 10.67 9.19 17.46; H148 10.71 10.41 19.56; H149 9.08 8.64 19.22; H150 7.01 11.31 18.62; H151 8.84 12.77 17.96; H152 7.75 11.24 16.44", "the saddle": "Si11 8.34 7.88 15.48; Si12 10.68 7.78 15.02; Si15 8.68 11.49 14.95; Ge23 7.78 5.91 14.19; Ge24 11.46 5.68 14.19; Si27 7.87 9.57 13.93; Ge28 11.45 9.74 13.93; Si145 8.49 10.27 17.85; Si146 10.09 8.58 17.69; H147 11.21 8.07 16.54; H148 11.31 9.03 18.44; H149 9.60 7.32 18.29; H150 7.26 9.70 18.46; H151 8.95 11.49 18.57; H152 7.96 10.90 16.52", "the path's end": "Si11 8.51 7.81 15.29; Si12 10.90 7.76 15.27; Si15 8.70 11.53 15.00; Ge23 7.79 5.83 14.15; Ge24 11.45 5.72 14.16; Si27 7.88 9.62 13.94; Ge28 11.46 9.70 14.01; Si145 6.96 10.56 17.31; Si146 7.54 8.29 17.36; H147 11.40 7.84 16.68; H148 8.41 8.02 18.54; H149 6.24 7.59 17.56; H150 5.77 10.83 16.47; H151 6.84 11.27 18.61; H152 8.10 11.41 16.65"}, "run_times": ["relaxations with the learned potential PET-MAD and D3(BJ) (144 atoms): 28 s on 8 vCPUs (Intel Xeon).", "r²SCAN+rVV10 relaxation in our DFT code, with the learned potential PET-MAD choosing the steps, 6 runs (144 to 152 atoms): 52 to 99 s each on 16 vCPUs (AMD EPYC).", "r²SCAN+rVV10 single point in our DFT code, with a search for lower electronic states, 10 runs (144 to 152 atoms): 165 to 407 s each on 16 vCPUs (AMD EPYC, Intel Xeon).", "search for the step's paths with the learned potential PET-MAD and D3(BJ), 2 runs (152 to 166 atoms): 3,043 to 3,638 s each on 16 vCPUs (AMD EPYC, Intel Xeon).", "r²SCAN+rVV10 relaxation of a molecule in our DFT code, with the learned potential PET-MAD choosing the steps (8 atoms): 16 s on 8 vCPUs (AMD EPYC).", "r²SCAN+rVV10 single point of a molecule in our DFT code, with a search for lower electronic states (8 atoms): 25 s on 8 vCPUs (AMD EPYC).", "r²SCAN+rVV10 search for saddles and their ends in our DFT code, with the learned potential PET-MAD choosing the steps (152 atoms): 1,758 s on 16 vCPUs (AMD EPYC).", "rev-vdW-DF2 single point of a molecule in our DFT code, with a search for lower electronic states (8 atoms): 11 s on 8 vCPUs (AMD EPYC).", "RPBE single point of a molecule in our DFT code, with a search for lower electronic states (8 atoms): 6 s on 8 vCPUs (AMD EPYC).", "HSE06-D3(BJ) single point of a molecule in our DFT code, with a search for lower electronic states (8 atoms): 13 s on 8 vCPUs (AMD EPYC).", "rev-vdW-DF2 single point in our DFT code, with a search for lower electronic states (144 atoms): 89 s on 16 vCPUs (AMD EPYC).", "RPBE single point in our DFT code, with a search for lower electronic states (144 atoms): 103 s on 16 vCPUs (AMD EPYC).", "HSE06-D3(BJ) single point in our DFT code, with a search for lower electronic states (144 atoms): 30 s on one H200.", "rev-vdW-DF2 single points on 3 structures in our DFT code, with a search for lower electronic states (152 atoms): 289 s on 16 vCPUs (AMD EPYC).", "RPBE single points on 3 structures in our DFT code, with a search for lower electronic states (152 atoms): 305 s on 16 vCPUs (AMD EPYC).", "HSE06-D3(BJ) single points on 3 structures in our DFT code, with a search for lower electronic states (152 atoms): 82 s on one H200.", "r²SCAN+rVV10 force constants by finite differences in our DFT code, 4 runs (144 to 152 atoms): 641 to 1,584 s each on 16 vCPUs (AMD EPYC).", "r²SCAN+rVV10 force constants by finite differences in our DFT code (8 atoms): 80 s on 8 vCPUs (AMD EPYC)."]}